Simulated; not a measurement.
{"formula": "Ba4Ga2O7", "space_group": "P2_1/c", "property": "electric field gradients and quadrupole couplings", "method": {"name": "r²SCAN", "program": "dft", "known_error": "In our tests on 74 crystals, 83 quadrupole couplings of various elements lay typically 10% from the measured ones, and within 25% four times in five, though small ones can be far off."}, "notes": ["The gradients are for atoms at rest. Vzz is the tensor's principal value of largest size. A coupling is the size of eQVzz/h, for the isotope's tabulated quadrupole moment Q (Stone, IAEA, INDC(NDS)-0833, 2021). A site's number counts its element's sites in the structure's order.", "The remaining notes are on the crystal's structure and ground state.", "The gap in r²SCAN is typically 20 to 30% too narrow, by our tests."], "caution": "Some of these results are doubtful; see the notes after them.", "values": {"sites": {"Ba1": {"Vzz_1e21_V_per_m2": 11.1, "asymmetry": 0.97, "isotope": "137Ba", "quadrupole_coupling_size_MHz": 63.6, "highest_NQR_line_MHz": 36.5}, "Ba2": {"Vzz_1e21_V_per_m2": -19.1, "asymmetry": 0.82, "isotope": "137Ba", "quadrupole_coupling_size_MHz": 109, "highest_NQR_line_MHz": 60.1}, "Ba3": {"Vzz_1e21_V_per_m2": -8.19, "asymmetry": 0.54, "isotope": "137Ba", "quadrupole_coupling_size_MHz": 46.7, "highest_NQR_line_MHz": 24.4}, "Ba4": {"Vzz_1e21_V_per_m2": -12.6, "asymmetry": 0.72, "isotope": "137Ba", "quadrupole_coupling_size_MHz": 72.1, "highest_NQR_line_MHz": 39.0}, "Ba5": {"Vzz_1e21_V_per_m2": -10.7, "asymmetry": 0.54, "isotope": "137Ba", "quadrupole_coupling_size_MHz": 61.2, "highest_NQR_line_MHz": 32.0}, "Ba6": {"Vzz_1e21_V_per_m2": -13.5, "asymmetry": 0.36, "isotope": "137Ba", "quadrupole_coupling_size_MHz": 77.3, "highest_NQR_line_MHz": 39.5}, "Ga1": {"Vzz_1e21_V_per_m2": 7.72, "asymmetry": 0.45, "Vzz_axis": "at 86° to its shortest bond (to O)", "isotope": "69Ga", "quadrupole_coupling_size_MHz": 31.9, "highest_NQR_line_MHz": 16.5}, "Ga2": {"Vzz_1e21_V_per_m2": 8.87, "asymmetry": 0.44, "Vzz_axis": "towards a neighbouring O", "isotope": "69Ga", "quadrupole_coupling_size_MHz": 36.7, "highest_NQR_line_MHz": 18.9}, "Ga3": {"Vzz_1e21_V_per_m2": 6.09, "asymmetry": 0.7, "Vzz_axis": "at 80° to its shortest bond (to O)", "isotope": "69Ga", "quadrupole_coupling_size_MHz": 25.2, "highest_NQR_line_MHz": 13.6}, "O1": {"Vzz_1e21_V_per_m2": 9.31, "asymmetry": 0.18, "isotope": "17O", "quadrupole_coupling_size_MHz": 5.76, "highest_NQR_line_MHz": 1.72}, "O2": {"Vzz_1e21_V_per_m2": 4.22, "asymmetry": 0.27, "isotope": "17O", "quadrupole_coupling_size_MHz": 2.61, "highest_NQR_line_MHz": 0.772}, "O3": {"Vzz_1e21_V_per_m2": 5.04, "asymmetry": 0.27, "isotope": "17O", "quadrupole_coupling_size_MHz": 3.12, "highest_NQR_line_MHz": 0.922}, "O4": {"Vzz_1e21_V_per_m2": 6.44, "asymmetry": 0.39, "isotope": "17O", "quadrupole_coupling_size_MHz": 3.99, "highest_NQR_line_MHz": 1.16}, "O5": {"Vzz_1e21_V_per_m2": 5.72, "asymmetry": 0.31, "isotope": "17O", "quadrupole_coupling_size_MHz": 3.54, "highest_NQR_line_MHz": 1.04}, "O6": {"Vzz_1e21_V_per_m2": 5.21, "asymmetry": 0.45, "isotope": "17O", "quadrupole_coupling_size_MHz": 3.23, "highest_NQR_line_MHz": 0.933}, "O7": {"Vzz_1e21_V_per_m2": 5.56, "asymmetry": 0.33, "isotope": "17O", "quadrupole_coupling_size_MHz": 3.44, "highest_NQR_line_MHz": 1.01}, "O8": {"Vzz_1e21_V_per_m2": 3.9, "asymmetry": 0.15, "isotope": "17O", "quadrupole_coupling_size_MHz": 2.41, "highest_NQR_line_MHz": 0.721}, "O9": {"Vzz_1e21_V_per_m2": 8.55, "asymmetry": 0.18, "isotope": "17O", "quadrupole_coupling_size_MHz": 5.29, "highest_NQR_line_MHz": 1.58}, "O10": {"Vzz_1e21_V_per_m2": 5.08, "asymmetry": 0.25, "isotope": "17O", "quadrupole_coupling_size_MHz": 3.14, "highest_NQR_line_MHz": 0.931}, "O11": {"Vzz_1e21_V_per_m2": 5.19, "asymmetry": 0.23, "isotope": "17O", "quadrupole_coupling_size_MHz": 3.21, "highest_NQR_line_MHz": 0.954}}}, "structure": {"cell": {"a": 17.72, "b": 10.683, "c": 7.293, "beta": 98.77}, "sites": [["Ba", "4e", 0.0773, 0.0841, 0.6754], ["Ba", "4e", 0.0964, 0.7144, 0.5066], ["Ba", "4e", 0.2452, 0.2142, 0.9566], ["Ba", "4e", 0.2503, 0.5452, 0.7945], ["Ba", "4e", 0.4043, 0.7365, 0.5486], ["Ba", "4e", 0.4194, 0.1044, 0.6696], ["Ga", "4e", 0.0661, 0.0737, 0.2036], ["Ga", "4e", 0.2652, 0.5599, 0.299], ["Ga", "4e", 0.4106, 0.071, 0.187], ["O", "2a", 0, 0, 0], ["O", "4e", 0.0064, 0.6559, 0.1816], ["O", "4e", 0.1001, 0.5682, 0.8381], ["O", "4e", 0.1418, 0.1848, 0.1793], ["O", "4e", 0.1827, 0.5344, 0.4186], ["O", "4e", 0.2609, 0.0613, 0.6176], ["O", "4e", 0.2842, 0.7196, 0.2319], ["O", "4e", 0.3445, 0.1773, 0.2837], ["O", "4e", 0.3524, 0.0023, 0.9682], ["O", "4e", 0.4254, 0.5638, 0.8481], ["O", "4e", 0.4946, 0.1603, 0.1497]], "relaxed_in": "r²SCAN", "starting_structure": "a measured one from the Crystallography Open Database"}, "ground_state": {"method": "r²SCAN", "program": "dft", "energy_above_hull_meV_per_atom": 0, "magnetic_order": "none"}, "notes_on_the_results": {"notes": ["By Löwdin's projections, Ga1's p orbital along the axis of Vzz holds 0.45 electrons, and the two across it 0.48 each on average; Ga2's p orbital along the axis of Vzz holds 0.45 electrons, and the two across it 0.48 each on average; Ga3's p orbital along the axis of Vzz holds 0.45 electrons, and the two across it 0.48 each on average. These counts move charge from anions to cations, so they compare only between sites with like neighbours, and to about 0.03 electron. In our tests an imbalance of under 0.2 electron followed the gradient poorly.", "Where the asymmetry is near 1, Vzz's sign and axis say little."]}, "run_times": {"this_property": ["r²SCAN single point with electric field gradients (78 atoms, 30 k-points): 33 s on 16 vCPUs (AMD EPYC).", "r²SCAN single point (78 atoms, 30 k-points): 1.8 min on 16 vCPUs (AMD EPYC).", "Together these used 37 vCPU-minutes."]}}